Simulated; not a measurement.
{"formula": "Cu2SiO3", "space_group": "Cmc2_1", "property": "Seebeck coefficient against doping and temperature", "of": {"carriers": "electrons"}, "method": {"name": "Boltzmann equation at a constant relaxation time, on r²SCAN's bands with spin–orbit coupling", "program": "The DFT code and BoltzTraP2 26.3.1", "known_error": "In our only tests with gaps over 1 eV in r²SCAN, on three oxides and TiCoSb, whose gaps reach 2.2 eV, it fell short of all 14 measured coefficients, typically by a third."}, "notes": ["BoltzTraP2 interpolated the bands from 205 k-points that symmetry leaves distinct, and misses further points near the edges by about 1 meV.", "Each mass is that of one parabolic band with as many electrons and the same conductivity or Seebeck coefficient.", "The values without an axis are for grains of all orientations side by side.", "While one sign of carrier conducts, the coefficient depends on how the relaxation time changes with energy, and not on its length. The second set of values has scattering in proportion to the density of states, which in doped crystals missed measurements by more, nearly always falling short, and sometimes had the wrong sign.", "The highest power factor is sought among the dopings of 10¹⁷ to 10²¹ per cm³ that give the coefficient the carriers' own sign, and leave the Fermi level within 0.5 eV of the gap.", "Doping only moves the Fermi level in the static crystal's bands, which is crude at 10²¹ per cm³. Phonon drag and polarons are left out, and whether the crystal can be so doped or so heated isn't calculated.", "The remaining notes are on the crystal's structure and ground state.", "r²SCAN binds monovalent Cu in oxides too weakly against divalent Cu and the metal, by about 0.1 eV for each Cu atom in our test against measurement. So it makes Cu₂O unstable against CuO and Cu, though the real one is stable.", "r²SCAN puts Cu's and Ag's filled d levels too high, so such a compound's gap is typically 0.8 to 1.5 eV too narrow, and can close."], "caution": "Some of these results are doubtful; see the notes after them.", "structure": {"cell": {"a": 10.842, "b": 5.227, "c": 5.051}, "sites": [["Cu", "8b", 0.2375, 0.0981, 0], ["Si", "4a", 0, 0.33, 0.5555], ["O", "4a", 0, 0.4152, 0.8668], ["O", "8b", 0.126, 0.1753, 0.4935]], "relaxed_in": "r²SCAN", "starting_structure": "a calculated one from the Open Quantum Materials Database"}, "values": {"net_doping_per_cm3": [1e+18, 1e+19, 1e+20, 1e+21], "seebeck_coefficient_microvolt_per_K": {"300 K": [-466, -271, -105, -26], "600 K": [-557, -360, -175, -52], "900 K": [-611, -414, -223, -76]}, "seebeck_coefficient_with_scattering_by_density_of_states_microvolt_per_K": {"300 K": [-415, -224, -72, -11], "600 K": [-506, -310, -131, -23], "900 K": [-558, -361, -173, -37]}, "seebeck_coefficient_by_axis_microvolt_per_K": {"a": {"300 K": [-467, -272, -105, -27], "600 K": [-558, -362, -176, -53], "900 K": [-613, -416, -225, -78]}, "b": {"300 K": [-465, -271, -104, -25], "600 K": [-556, -359, -173, -49], "900 K": [-609, -412, -220, -72]}, "c": {"300 K": [-465, -271, -104, -26], "600 K": [-556, -359, -173, -51], "900 K": [-610, -412, -222, -77]}}, "conductivity_over_relaxation_time_1e18_per_ohm_m_s": {"300 K": [0.037, 0.36, 3.5, 30], "600 K": [0.035, 0.35, 3.4, 30], "900 K": [0.034, 0.34, 3.3, 29]}, "conductivity_over_relaxation_time_by_axis_1e18_per_ohm_m_s": {"a": {"300 K": [0.052, 0.52, 5.1, 44], "600 K": [0.051, 0.5, 5.0, 44], "900 K": [0.049, 0.49, 4.8, 43]}, "b": {"300 K": [0.037, 0.37, 3.6, 29], "600 K": [0.036, 0.36, 3.5, 29], "900 K": [0.034, 0.34, 3.3, 28]}, "c": {"300 K": [0.02, 0.2, 2.0, 16], "600 K": [0.02, 0.2, 1.9, 16], "900 K": [0.019, 0.19, 1.8, 16]}}, "undoped_seebeck_coefficient_microvolt_per_K": {"900 K": -565}, "undoped_seebeck_coefficient_with_scattering_by_density_of_states_microvolt_per_K": {"900 K": -915}, "undoped_seebeck_coefficient_by_axis_microvolt_per_K": {"a": {"900 K": -872}, "b": {"900 K": -458}, "c": {"900 K": -186}}, "undoped_conductivity_over_relaxation_time_1e18_per_ohm_m_s": {"900 K": 0.00041}, "undoped_conductivity_over_relaxation_time_by_axis_1e18_per_ohm_m_s": {"a": {"900 K": 0.0005}, "b": {"900 K": 0.00043}, "c": {"900 K": 0.00029}}, "undoped_carriers_of_each_sign_per_cm3": {"900 K": 9600000000000000.0}, "fermi_level_above_the_conduction_band_bottom_eV": {"300 K": [-0.07, -0.01, 0.09, 0.4], "600 K": [-0.2, -0.08, 0.07, 0.4], "900 K": [-0.36, -0.18, 0.03, 0.38]}, "conductivity_mass_in_electron_masses": {"300 K": [0.77, 0.77, 0.79, 0.94], "600 K": [0.8, 0.8, 0.82, 0.95], "900 K": [0.83, 0.83, 0.85, 0.97]}, "seebeck_mass_in_electron_masses": {"300 K": [0.81, 0.81, 0.82, 0.87], "600 K": [0.82, 0.82, 0.83, 0.87], "900 K": [0.83, 0.83, 0.84, 0.88]}, "highest_power_factor_over_relaxation_time_1e10_W_per_m_K2_s": {"300 K": 4.0, "600 K": 11, "900 K": 20}, "doping_at_that_power_factor_per_cm3": {"300 K": 7e+19, "600 K": 2e+20, "900 K": 3e+20}, "seebeck_coefficient_at_that_power_factor_microvolt_per_K": {"300 K": -130, "600 K": -135, "900 K": -137}, "gap_of_these_bands_eV": 1.63}, "ground_state": {"method": "r²SCAN", "program": "dft", "energy_above_hull_meV_per_atom": 149, "magnetic_order": "none"}, "notes_on_the_results": {"notes": ["The bands have a gap of 1.63 eV, against a gap of 1.64 eV without spin–orbit coupling.", "Within 0.3 eV of their bottom, the conduction bands have minima at Γ (one valley).", "The undoped values hang on the gap, and the coefficient above all on the assumption that electrons and holes have the same relaxation time. At 900 K they hold only for a perfect crystal, since a real one's defects can outnumber so few carriers. At 900 K the coefficient can be tens of μV/K off, since the sums count no state over 18 kT from the Fermi level. At 300 and 600 K the gap is too wide for the sums to give them.", "The remaining notes are on the crystal's structure and ground state.", "The crystal's relaxation moved far from the starting structure."]}, "run_times": {"this_property": ["r²SCAN+SOC single point with band energies, 3 runs (12 atoms, 96 k-points): from 17 s (bands at 58 k-points) to 32 s (bands at 156 k-points) on 16 vCPUs, summing to 67 s.", "BoltzTraP2, band interpolation and Boltzmann transport (12 atoms, 20 bands, 205 irreducible k-points): 8 s on 4 vCPUs (Intel Xeon).", "BoltzTraP2, band interpolation and search for valleys (12 atoms, 20 bands, 205 irreducible k-points): 3 s on 4 vCPUs (Intel Xeon).", "Together these used 19 vCPU-minutes."]}}